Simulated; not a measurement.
{"formula": "SmF3", "space_group": "Pnma", "property": "Seebeck coefficient against doping and temperature", "of": {"carriers": "holes"}, "method": {"name": "Boltzmann equation at a constant relaxation time, on HSE06's bands without spin–orbit coupling, as our own script fitted them to its levels and r²SCAN's", "program": "Our DFT code and BoltzTraP2 26.3.1", "known_error": "In our only tests with gaps over 1 eV in r²SCAN, on three oxides and TiCoSb, whose gaps reach 2.2 eV, it fell short of all 14 measured coefficients, typically by a third. Those tests were with spin–orbit coupling."}, "notes": ["BoltzTraP2 interpolated the bands from 121 k-points that symmetry leaves distinct, and misses further points near the edges by about 3 meV.", "Each mass is that of one parabolic band with as many holes and the same conductivity or Seebeck coefficient.", "The values without an axis are for grains of all orientations side by side.", "While one sign of carrier conducts, the coefficient depends on how the relaxation time changes with energy, and not on its length. The second set of values has scattering in proportion to the density of states, which in doped crystals missed measurements by more, nearly always falling short, and sometimes had the wrong sign.", "Doping only moves the Fermi level in the static crystal's bands, which is crude at 10²¹ per cm³. Phonon drag and polarons are left out, and whether the crystal can be so doped or so heated isn't calculated.", "The remaining notes are on the crystal's structure and ground state.", "Sm is calculated as trivalent, with its 4f electrons held in the core, so their moment and levels are left out. Its PAW file is pslibrary's, regenerated with an added f projector that was set by agreement with VASP.", "Sm's empty 4f level may really lie below the conduction band, and narrow the gap.", "The gap in r²SCAN is usually too narrow, unless a real 4f level lies inside it."], "caution": "Some of these results are doubtful; see the notes after them.", "values": {"net_doping_per_cm3": [1e+18, 1e+19, 1e+20, 1e+21], "seebeck_coefficient_microvolt_per_K": {"300 K": [831, 632, 434, 240], "600 K": [900, 702, 503, 306], "900 K": [939, 741, 542, 344]}, "seebeck_coefficient_with_scattering_by_density_of_states_microvolt_per_K": {"300 K": [744, 546, 349, 168], "600 K": [868, 670, 472, 279], "900 K": [930, 732, 534, 338]}, "seebeck_coefficient_by_axis_microvolt_per_K": {"a": {"300 K": [843, 645, 447, 253], "600 K": [918, 720, 521, 324], "900 K": [957, 759, 560, 362]}, "b": {"300 K": [856, 658, 459, 261], "600 K": [893, 695, 497, 297], "900 K": [920, 722, 523, 324]}, "c": {"300 K": [798, 600, 402, 208], "600 K": [899, 700, 502, 307], "900 K": [951, 753, 555, 358]}}, "conductivity_over_relaxation_time_1e18_per_ohm_m_s": {"300 K": [0.003, 0.03, 0.3, 2.8], "600 K": [0.0019, 0.019, 0.19, 1.8], "900 K": [0.0015, 0.015, 0.15, 1.5]}, "conductivity_over_relaxation_time_by_axis_1e18_per_ohm_m_s": {"a": {"300 K": [0.0015, 0.015, 0.15, 1.4], "600 K": [0.0011, 0.011, 0.11, 1.1], "900 K": [0.00096, 0.0096, 0.096, 0.95]}, "b": {"300 K": [0.0038, 0.038, 0.38, 3.7], "600 K": [0.0026, 0.026, 0.26, 2.6], "900 K": [0.002, 0.02, 0.2, 1.9]}, "c": {"300 K": [0.0036, 0.036, 0.35, 3.1], "600 K": [0.0019, 0.019, 0.19, 1.9], "900 K": [0.0016, 0.016, 0.16, 1.6]}}, "fermi_level_below_the_valence_band_top_eV": {"300 K": [-0.19, -0.13, -0.07, -0.01], "600 K": [-0.44, -0.32, -0.2, -0.08], "900 K": [-0.71, -0.53, -0.35, -0.17]}, "conductivity_mass_in_electron_masses": {"300 K": [9.5, 9.5, 9.5, 10], "600 K": [15, 15, 15, 15], "900 K": [19, 19, 19, 19]}, "seebeck_mass_in_electron_masses": {"300 K": [14, 14, 14, 13], "600 K": [12, 12, 12, 11], "900 K": [10, 10, 10, 10]}, "highest_power_factor_over_relaxation_time_1e10_W_per_m_K2_s": {"300 K": 16, "600 K": 17, "900 K": 18}, "doping_at_that_power_factor_per_cm3": {"300 K": 1e+21, "600 K": 1e+21, "900 K": 1e+21}, "seebeck_coefficient_at_that_power_factor_microvolt_per_K": {"300 K": 240, "600 K": 306, "900 K": 344}, "gap_of_these_bands_eV": 10.19}, "structure": {"cell": {"a": 6.637, "b": 7.023, "c": 4.385}, "sites": [["Sm", "4c", 0.1318, 0.25, 0.0657], ["F", "4c", 0.4811, 0.25, 0.9241], ["F", "8d", 0.1652, 0.5647, 0.8922]], "relaxed_in": "r²SCAN", "starting_structure": "a measured one from the Crystallography Open Database"}, "ground_state": {"method": "r²SCAN", "program": "our DFT code", "energy_above_hull_meV_per_atom": 0, "magnetic_order_without_4f_moments": "none"}, "notes_on_the_results": {"notes": ["The holes are so heavy that they may hop rather than move in bands, which the calculation assumes.", "The bands are r²SCAN's, corrected by a fit to HSE06's own levels at 46 k-points. Near the edges the fit misses a point that is left out of it by about 6 meV, on average.", "The bands have a gap of 10.19 eV, against a gap of 8.75 eV in r²SCAN. The 4f electrons of Sm are held in the core. That leaves out their moments, which would scatter the carriers, and their levels, which may lie in the gap and trap them.", "Within 0.3 eV of their top, the valence bands have maxima at Γ (one valley), at the zone-boundary point k = (0, 0, 0.5) (one valley, shared by 2 bands, 0.02 eV lower), at a point near k = (0.5, 0, 0.32) (2 valleys, 0.03 eV lower), at a point near k = (0.37, 0, 0.14) (4 valleys, 0.09 eV lower) and further off at other points. Here k is in the reciprocal axes of the conventional cell. Valleys with a barrier of under 15 meV between them count as one.", "These bands leave out spin–orbit coupling, which our DFT code can't give with the PAW files that we made to hold 4f in the core. It would change the coefficient wherever it splits or moves a band's edge. In VASP's r²SCAN, the bands have a gap of 8.71 eV with it, and a gap of 8.74 eV without.", "The highest power factor is sought among the dopings of 10¹⁷ to 10²¹ per cm³ that give the coefficient the carriers' own sign, and leave the Fermi level within 0.5 eV of the gap. At 300, 600 and 900 K it is still rising at one of those limits."]}, "run_times": {"this_property": ["Our DFT code, r²SCAN single point with band energies, 4 runs (16 atoms, 48 k-points): from 10 s (bands at 4 k-points) to 20 s (bands at 48 k-points) on 4 vCPUs (Intel Xeon), summing to 56 s.", "Our DFT code, r²SCAN single point with band energies (16 atoms, 48 k-points, bands at 105 k-points): 10 s on 16 vCPUs (Intel Xeon).", "Gaussian-process model of a hybrid's correction to the bands, 3 runs: 1 to 2 s each on 4 vCPUs (Intel Xeon), summing to 5 s.", "Our DFT code, HSE06 single point with band energies, 2 runs (16 atoms, 45 k-points, light settings): 3.0 min (bands at 15 k-points) and 4.2 min (bands at 19 k-points) on 16 vCPUs (Intel Xeon).", "BoltzTraP2, band interpolation and Boltzmann transport (16 atoms, 28 bands, 121 irreducible k-points): 9 s on 4 vCPUs (Intel Xeon).", "BoltzTraP2, band interpolation and search for valleys (16 atoms, 28 bands, 121 irreducible k-points): 3 s on 4 vCPUs (Intel Xeon).", "Together these used 2.0 vCPU-hours."]}}